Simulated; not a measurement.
{"reaction": "Ti(tBu)Cl3 → TiHCl3 + Me2C=CH2", "what": "β-Hydride elimination from tBu in (tert-butyl)trichlorotitanium, in the gas", "ligands": {"tBu": "tert-butyl"}, "about": "Each species is calculated as one uncharged molecule in vacuum, in its lowest form found, whatever its form in a real solid, liquid or vapour. Molecules are chosen to fill series, and some have never been made.", "series": ["β-Hydride elimination from tBu in M(tBu)Cl3, in the gas", "β-Hydride elimination from X in TiCl3X, in the gas", "β-Hydride elimination from tBu in Ti(tBu)Z3, in the gas"], "method": {"program": "The DFT code, in Gaussian basis sets, with all electrons and scalar relativity (X2C).", "structures": "Shapes, conformers and spins were searched with the learned potential OrbMol-v2. The lowest few of each spin were then relaxed in PBE0-D3(BJ), which also gave the harmonic vibrations. That used x2c-TZVPPall on C and H, and the energies' basis on other atoms.", "energies": "Single points on those structures, each with a search for lower electronic states, in x2c-TZVPPall (quadruple zeta from K on) with added diffuse functions, and with no counterpoise correction. Open shells are unrestricted, and so is a singlet where that lowers it. Each species has the spin that is lowest in ωB97M-V, which is the main method. ωB97M(2) is a double hybrid.", "CCSD(T)": "On restricted Hartree–Fock orbitals, in x2c-TZVPPall, plus MP2's change on going to x2c-QZVPPall with added diffuse functions. Hf to Hg instead have cc-pwCVTZ-PP and cc-pwCVQZ-PP, with core potentials. The valence is correlated, with any shells just under it, and the rest is frozen. It isn't extrapolated to a complete basis.", "thermal_terms": "An ideal gas at 1 bar, of rigid rotors with PBE0-D3(BJ)'s unscaled harmonic vibrations. The entropy of modes under about 100 cm⁻¹ is damped by Grimme's formula. Only one conformer counts, so entropies and free energies of floppy molecules are rough. All the methods share these terms, and the spin–orbit shift.", "charges_and_bond_orders": "Intrinsic charges and spin populations come from the DFT code's own form of intrinsic atomic orbitals, and bond orders are Wiberg–Mayer indices in similar orbitals.", "spin_orbit_coupling": "Only degenerate radicals' first-order lowering is counted, from their PBE0 orbitals, or for a free atom from the DFT code's built-in PBE atom."}, "check_against_measurements": "This kind of step is unchecked, as the check had no such case. On 16 measured enthalpies of reductive elimination (of H2, CH4, SiH4 or a halogen, mostly from groups 13 and 14), ωB97M-V is off by a mean of 11 kJ/mol (3.7%), and passes the marks that were set beforehand.", "check_of_the_search": "Of 139 random reactions that were searched again, with 2.5 times the effort and other random starts, 0 of 263 species and 2 of 32 saddles came out over 4 kJ/mol lower. The largest fall in a barrier was 41 kJ/mol (13%). The reaction enthalpies moved by a mean of 0.1 kJ/mol (0.04%). That leaves out 1 whose repeat hadn't ended.", "products_less_reactants": {"enthalpy_at_298_K_kJ_per_mol": {"ωB97M-V": 130.1, "PBE0-D3(BJ)": 145.4, "r²SCAN-D4": 140.3, "ωB97M(2)": 138.7, "CCSD(T)": 140.8}, "agreement": "The 5 values agree on its sign. They span 15 kJ/mol, or 12% of ωB97M-V's.", "its_parts_kJ_per_mol": {"ωB97M-V electronic energy": 146.1, "spin–orbit shift": 0.0, "PBE0-D3(BJ) zero-point energy": -15.2, "heating to 298 K": -0.8}, "PBE0-D3(BJ)_entropy_at_298_K_J_per_mol_K": 170, "ωB97M-V_Gibbs_energy_at_1_bar_kJ_per_mol": {"298 K": 79, "500 K": 43, "700 K": 7}, "D3(BJ)_dispersion's_part_of_PBE0's_value_kJ_per_mol": 23.5}, "barrier": {"path": "One step, in the reactant's spin, in which a hydrogen moves from the ligand's β carbon to the centre, through a four-membered ring. No other mechanism was searched, and one may be faster.", "search": "It's the lowest found in 16 tries with the learned potential OrbMol-v2, refined in PBE0-D3(BJ). Only the potential's own saddle, which lies close by, was followed downhill to both sides.", "check_against_measurements": "This reaction counts as unchecked, as the check had too few cases like it. A check on 9 measured activation energies (of β-hydride elimination from alkyls of B, Al and Ga, and of the decay of SiH4, Si2H6 and GeH4) missed its marks, as only 5 gave a saddle in PBE0. With ωB97M-V added for such saddles, 9 of the same cases give one, and ωB97M-V is off by a mean of 10 kJ/mol (6.3%), and most on Si2H6, whose saddle lies under its products. Its changes between like molecules are 83% off, and too few are clear for a verdict.", "from_the_separate_reactants_to_the_saddle_without_tunnelling": {"enthalpy_at_298_K_kJ_per_mol": {"ωB97M-V": 136.9, "PBE0-D3(BJ)": 136.8, "r²SCAN-D4": 134.9, "ωB97M(2)": 138.9, "CCSD(T)": 139.9}, "agreement": "The 5 values agree on its sign. They span 5 kJ/mol, or 4% of ωB97M-V's.", "its_parts_kJ_per_mol": {"ωB97M-V electronic energy": 148.5, "spin–orbit shift": 0.0, "PBE0-D3(BJ) zero-point energy": -9.2, "heating to 298 K": -2.4}, "PBE0-D3(BJ)_entropy_at_298_K_J_per_mol_K": -4, "ωB97M-V_Gibbs_energy_at_1_bar_kJ_per_mol": {"298 K": 138, "500 K": 138, "700 K": 138}, "D3(BJ)_dispersion's_part_of_PBE0's_value_kJ_per_mol": 1.0}, "saddle_in_PBE0-D3(BJ)": {"imaginary_wavenumber_cm⁻¹": 278, "breaking": [{"bond": "C–H", "length_Å": 1.746, "order": 0.23}, {"bond": "Ti–C", "length_Å": 2.571, "order": 0.3}], "forming": [{"bond": "Ti–H", "length_Å": 1.662, "order": 0.64}], "moving_hydrogen's_intrinsic_charge_e": -0.1, "centre's_intrinsic_charge_e": 1.14, "atoms_Å": "Ti 0.000 0.000 0.000; C -3.411 -0.502 -0.102; C -2.217 -0.953 -0.886; C -1.923 -2.422 -0.838; C -1.670 -0.123 -1.829; H -3.463 0.583 -0.012; H -3.423 -0.930 0.900; H -4.314 -0.842 -0.620; H -1.121 -2.714 -1.512; H -1.670 -2.753 0.172; H -2.832 -2.962 -1.125; H -1.005 -0.521 -2.589; H -2.157 0.812 -2.080; H -0.423 0.969 -1.282; Cl 1.256 1.761 0.425; Cl 1.372 -1.543 -0.740; Cl -0.990 -0.351 1.963"}}, "rates": {"method": "Transition-state theory for this one path, with no tunnelling or recrossing. It's capped where the step or its reverse would outrun the collisions of hard spheres 5 Å across. It's the forward rate alone, in the high-pressure limit, so a small molecule at a reactor's pressure can be far slower, and a surface far faster. The rates aren't checked against measurements, and an error of 10 kJ/mol changes one 8-fold at 300 °C. The methods share their entropies, whose error can be tenfold too, and isn't in the spread.", "200 °C": {"log10_of_the_rate_per_s": {"ωB97M-V": -2.3, "PBE0-D3(BJ)": -2.2, "r²SCAN-D4": -2.0, "ωB97M(2)": -2.5, "CCSD(T)": -2.6}, "spread_across_methods_in_powers_of_ten": 0.6, "in_ωB97M-V": {"set_by": "the saddle", "ΔH_kJ_per_mol": 136, "log10_of_the_prefactor_of_exp(−ΔH/RT)_per_s": 12.8}}, "300 °C": {"log10_of_the_rate_per_s": {"ωB97M-V": 0.5, "PBE0-D3(BJ)": 0.5, "r²SCAN-D4": 0.7, "ωB97M(2)": 0.3, "CCSD(T)": 0.2}, "spread_across_methods_in_powers_of_ten": 0.5, "in_ωB97M-V": {"set_by": "the saddle", "ΔH_kJ_per_mol": 136, "log10_of_the_prefactor_of_exp(−ΔH/RT)_per_s": 12.8}}, "400 °C": {"log10_of_the_rate_per_s": {"ωB97M-V": 2.4, "PBE0-D3(BJ)": 2.4, "r²SCAN-D4": 2.6, "ωB97M(2)": 2.3, "CCSD(T)": 2.2}, "spread_across_methods_in_powers_of_ten": 0.4, "in_ωB97M-V": {"set_by": "the saddle", "ΔH_kJ_per_mol": 135, "log10_of_the_prefactor_of_exp(−ΔH/RT)_per_s": 12.9}}}, "species": [{"species": "Ti(tBu)Cl3", "name": "(tert-butyl)trichlorotitanium", "formula": "C4H9Cl3Ti", "spin": "singlet", "starts_relaxed": {"by the learned potential": 16, "by DFT, until clearly higher": 1}, "in_PBE0-D3(BJ)": {"bonds_to_the_centre": [{"ligand": "tBu", "count": 1, "distances_Å": {"Ti–C": 2.042}, "bond_order": 0.85, "relaxed_force_constant_N_per_m": 189, "ligand's_intrinsic_charge_e": -0.13}, {"ligand": "Cl", "count": 3, "distances_Å": {"Ti–Cl": 2.192}, "bond_order": 0.99, "relaxed_force_constant_N_per_m": 232, "ligand's_intrinsic_charge_e": -0.36}], "angles_degrees": {"C–Ti–Cl": [106], "Cl–Ti–Cl": [113]}, "centre's_charge_e": {"intrinsic": 1.23, "Bader": 1.97}, "dipole_moment_D": 2.89, "highest_filled_level_eV": -7.56, "orbital_gap_eV": 4.76, "zero_point_energy_kJ_per_mol": 326.2, "entropy_at_298_K_J_per_mol_K": 455, "strongest_harmonic_infrared_bands_[cm⁻¹,km/mol]": [[383, 51], [496, 270], [1186, 43], [3012, 103], [3097, 29]], "atoms_Å": "Ti 0.000 0.000 0.000; C -2.832 0.043 -0.549; C -1.572 -0.517 -1.195; C -1.605 -2.037 -1.264; C -1.321 0.102 -2.563; H -2.810 1.131 -0.472; H -3.006 -0.371 0.446; H -3.697 -0.224 -1.169; H -0.693 -2.452 -1.698; H -1.761 -2.493 -0.285; H -2.440 -2.345 -1.906; H -2.155 -0.156 -3.228; H -1.264 1.191 -2.521; H -0.408 -0.274 -3.026; Cl 0.004 2.190 0.077; Cl 1.790 -0.818 -0.965; Cl -0.399 -0.912 1.953"}}, {"species": "TiHCl3", "name": "trichlorohydridotitanium", "formula": "HCl3Ti", "spin": "singlet", "starts_relaxed": {"by the learned potential": 16, "by DFT, until clearly higher": 3}, "in_PBE0-D3(BJ)": {"bonds_to_the_centre": [{"ligand": "H", "count": 1, "distances_Å": {"Ti–H": 1.659}, "bond_order": 0.88, "relaxed_force_constant_N_per_m": 193, "ligand's_intrinsic_charge_e": -0.21}, {"ligand": "Cl", "count": 3, "distances_Å": {"Ti–Cl": 2.163}, "bond_order": 1.07, "relaxed_force_constant_N_per_m": 265, "ligand's_intrinsic_charge_e": -0.32}], "angles_degrees": {"Cl–Ti–Cl": [115, 116], "Cl–Ti–H": [103]}, "centre's_charge_e": {"intrinsic": 1.16, "Bader": 1.99}, "dipole_moment_D": 0.17, "highest_filled_level_eV": -9.65, "orbital_gap_eV": 6.21, "zero_point_energy_kJ_per_mol": 27.7, "entropy_at_298_K_J_per_mol_K": 336, "strongest_harmonic_infrared_bands_[cm⁻¹,km/mol]": [[114, 4], [404, 9], [452, 59], [573, 292], [1842, 123]], "atoms_Å": "Ti 0.000 0.000 0.000; H 0.394 -1.609 0.091; Cl 0.156 0.405 -2.119; Cl 1.512 0.925 1.239; Cl -2.007 0.037 0.805"}}, {"species": "Me2C=CH2", "name": "isobutene", "formula": "C4H8", "smiles": "C=C(C)C", "spin": "singlet"}], "run_times": ["search over shapes, conformers and spins, with the learned potential OrbMol-v2, 3 runs (5 to 17 atoms): 18 to 69 s each on 4 vCPUs (AMD EPYC, Intel Xeon).", "PBE0-D3(BJ) relaxations and vibrations, in the DFT code (17 atoms): 282 s on 8 vCPUs (Intel Xeon).", "single points in four functionals, with PBE0's charges and bond orders, in the DFT code, 2 runs (17 atoms): 330 to 375 s each on 8 vCPUs (AMD EPYC).", "PBE0-D3(BJ) relaxations and vibrations, in the DFT code, 2 runs (5 to 12 atoms): 16 to 128 s each on 4 vCPUs (AMD EPYC).", "single points in four functionals, with PBE0's charges and bond orders, in the DFT code, 2 runs (5 to 12 atoms): 40 to 53 s each on 4 vCPUs (AMD EPYC).", "CCSD(T) in a triple-zeta basis, and MP2 in a quadruple-zeta one, in the DFT code, 2 runs (17 atoms): 584 to 719 s each on 16 vCPUs (AMD EPYC).", "CCSD(T) in a triple-zeta basis, and MP2 in a quadruple-zeta one, in the DFT code, 2 runs (5 to 12 atoms): 16 s each on 8 vCPUs (AMD EPYC).", "search for the saddle point, with the learned potential OrbMol-v2 (17 atoms): 155 s on 4 vCPUs (AMD EPYC).", "PBE0-D3(BJ) saddle search and vibrations, in the DFT code (17 atoms): 146 s on 8 vCPUs (AMD EPYC)."]}